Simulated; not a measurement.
{"formula": "Ti4GaGe7", "space_group": "I-4m2", "property": "optical response and colour of a metal", "method": {"name": "r²SCAN", "program": "dft", "known_error": "In our tests on 21 metals, its reflectance near 633 nm missed the measured one by 4 percentage points in the median, but by 19 to 28 in copper, TiN and AuAl₂, and in an earlier test by 38 in VN."}, "notes": ["The spectrum is that of independent particles, without local fields or spin–orbit coupling. The free electrons' damping isn't calculated, but taken as 0.1 eV. The transitions between bands are smeared by 0.1 eV, and their lifetimes, which would smooth peaks and dips, are left out.", "A reflectance is a flat surface's at normal incidence, and the colour is that of its mirror reflection in daylight. They and ε are means over polarisations. The film is free-standing and has that mean ε, and the sunlight is AM1.5G. The sphere is far smaller than the wavelength, and a value for a range is a mean over photon energy.", "The lowest plasmon is taken as the first energy at which ε₁ rises through zero with an ε₂ under 2, or under 5 if that zero is sharp. The strongest peak of energy loss can lie far higher. Over 8 eV ε₁ often grazes zero, so the plasmon can be many eV wide, and another zero could have counted. Its energy hasn't been tested against measurement."], "values": {"unscreened_plasma_energy_of_free_electrons_eV": 2.45, "least_unscreened_plasma_energy_over_polarisations_eV": 1.53, "polarisation_of_plasmon_and_onset": "across c", "lowest_plasmon_eV": 18.05, "interband_onset_eV": null, "reflectance_percent": {"450 nm": 54, "550 nm": 55, "633 nm": 54, "650 nm": 55}, "permittivity_at_633_nm": {"ε1": 11, "ε2": 28}, "interband_ε2": {"0.5 eV": 41, "0.75 eV": 41, "1 eV": 38, "1.25 eV": 33, "1.5 eV": 28, "2 eV": 28, "3 eV": 23, "5 eV": 15}, "colour_CIELAB": {"L*": 79, "a*": -1, "b*": 0, "C*": 1}, "sunlight_absorbed_by_an_opaque_piece_percent": 44, "daylight_through_a_10_nm_film_percent": 15, "width_of_hyperbolic_range_eV": 0.0, "absorption_of_a_small_sphere_in_water_um2_per_um3": {"400 to 700 nm": 9.0, "700 to 1350 nm": 3.4}, "mean_interband_ε2_from_800_to_2500_nm": 36}, "structure": {"cell": {"a": 3.663, "c": 28.518}, "sites": [["Ti", "4e", 0, 0, 0.1777], ["Ti", "4f", 0, 0.5, 0.0741], ["Ga", "2a", 0, 0, 0], ["Ge", "2b", 0, 0, 0.5], ["Ge", "2c", 0, 0.5, 0.25], ["Ge", "2d", 0, 0.5, 0.75], ["Ge", "4e", 0, 0, 0.3455], ["Ge", "4f", 0, 0.5, 0.5915]], "relaxed_in": "r²SCAN", "starting_structure": "a calculated one, made by putting other elements into a structure from the Materials Project or the Crystallography Open Database and relaxing it with the learned potential PET-OMat"}, "ground_state": {"method": "r²SCAN", "program": "dft", "energy_above_hull_meV_per_atom": 13, "magnetic_order": "none"}, "notes_on_the_results": {"notes": ["The free electrons' plasma energy is 2.45 eV (2.8 across c and 1.5 along c). The plasmon is given for light polarised across c, where the crystal conducts best. That polarisation's ε₁ first rises through zero at 0.43 eV, but with an ε₂ of 57 that is too damped to count as a plasmon. The lowest zero that is sharp, or has little loss, is the plasmon at 18.05 eV.", "For light polarised across c, the ε₂ of the transitions between bands is already over 1 at 0.3 eV, the lowest energy that is looked at, so no onset is given. A clear window, in which it stays under 1 just above the plasmon, is looked for only where the plasmon lies under 5 eV.", "At 633 nm, depending on the polarisation, it reflects 51% across c and 61% along c, a contrast of 10 points.", "The absorption of a small sphere of it in water has no strong, clear peak between 0.5 and 5 eV, but rises to 35 μm² per μm³ by 5 eV. The sphere's plasmon needs ε₁ near −3.5 and a small ε₂.", "From 2.61 eV to 2.98 eV, ε₁ is negative for one polarisation and positive for another, and that is the widest of several such stretches. But to count as hyperbolic it has to be larger in size than ε₂ in both, and no such range is 0.05 eV wide. Within that stretch it comes nearest at 2.88 eV, where ε is 6.5 + 24i across c and −0.99 + 21i along c."]}, "run_times": {"this_property": ["r²SCAN single point with independent-particle optics (12 atoms, 288 k-points, 158 bands, k·p interpolation between the k-points): 2.4 min on 4 vCPUs (AMD EPYC)."]}}